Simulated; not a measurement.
{"formula": "C17H14ClNO2", "space_group": "P-1", "property": "refractive index and optical absorption", "method": {"name": "r²SCAN+rVV10 by independent particles, moved to HSE06's gap, without excitons, local fields, phonons or spin–orbit coupling", "program": "dft", "known_error": "In our tests on three crystals of molecules or rare-gas atoms the refractive index was 6 to 9% too high, partly because their relaxed cells are denser than the measured ones."}, "notes": ["Local fields, which are strong in a molecule or a molecular ion, would lower the index most along its bonds, and can halve the birefringence, though they hardly changed a carbonate's.", "The onsets rest on HSE06's gap, which is too narrow in such crystals, and leave out excitons, which lower a real edge and so take back much of that error, or reverse it. In our two tests, that gap lay 0.3 and 0.4 eV above the measured edge of absorption.", "The remaining notes are on the crystal's structure and ground state.", "In a crystal of molecules, the gap in r²SCAN+rVV10 was typically 35 to 45% narrower than by G₀W₀ in our tests."], "values": {"refractive_index_at_long_wavelengths": 1.85, "electronic_permittivity": 3.41, "refractive_index_at_589_nm": 1.93, "refractive_index_at_589_nm_by_polarisation": {"nearly perpendicular to the ac plane": 1.59, "at 4° from a": 1.86, "at 7° from c": 2.27}, "birefringence_at_long_wavelengths": 0.541, "birefringence_at_589_nm": 0.673, "abbe_number": 12, "onset_of_direct_absorption_at_1_per_μm_eV": 3.57, "onset_above_band_gap_eV": 0.06, "onset_of_direct_absorption_at_10_per_μm_eV": 3.57, "direct_absorption_at_589_nm_per_μm": 0, "efficiency_of_an_ideal_solar_cell_0.5_μm_thick_by_direct_absorption_percent": 1.0}, "structure": {"cell": {"a": 5.795, "b": 6.916, "c": 17.184, "alpha": 93.9, "beta": 98.11, "gamma": 95.2}, "sites": [["C", "2i", 0.0095, 0.222, 0.2892], ["C", "2i", 0.0728, 0.7704, 0.7904], ["C", "2i", 0.0798, 0.3006, 0.1605], ["C", "2i", 0.076, 0.2842, 0.7215], ["C", "2i", 0.1007, 0.2471, 0.5744], ["C", "2i", 0.1511, 0.7327, 0.453], ["C", "2i", 0.1795, 0.2358, 0.6572], ["C", "2i", 0.2322, 0.2443, 0.7891], ["C", "2i", 0.2294, 0.257, 0.8707], ["C", "2i", 0.242, 0.2853, 0.3196], ["C", "2i", 0.31, 0.3708, 0.1896], ["C", "2i", 0.3429, 0.2651, 0.4034], ["C", "2i", 0.3891, 0.3629, 0.2693], ["C", "2i", 0.3885, 0.8916, 0.1936], ["C", "2i", 0.3959, 0.8789, 0.1128], ["C", "2i", 0.4167, 0.1953, 0.9188], ["C", "2i", 0.424, 0.1715, 0.7596], ["H", "2i", 0.09, 0.6565, 0.2794], ["H", "2i", 0.108, 0.8351, 0.6721], ["H", "2i", 0.0846, 0.3131, 0.8953], ["H", "2i", 0.1677, 0.6108, 0.4898], ["H", "2i", 0.2298, 0.8641, 0.4895], ["H", "2i", 0.2523, 0.8221, 0.8145], ["H", "2i", 0.2504, 0.7134, 0.4043], ["H", "2i", 0.2451, 0.9499, 0.2183], ["H", "2i", 0.2542, 0.9293, 0.0737], ["H", "2i", 0.4253, 0.4294, 0.1505], ["H", "2i", 0.4182, 0.2033, 0.9821], ["H", "2i", 0.4383, 0.1351, 0.4075], ["H", "2i", 0.4655, 0.3926, 0.4267], ["H", "2i", 0.4304, 0.5842, 0.7076], ["O", "2i", 0.1577, 0.2474, 0.4499], ["O", "2i", 0.3939, 0.1679, 0.6792], ["N", "2i", 0.2576, 0.237, 0.5281], ["Cl", "2i", 0.0192, 0.7016, 0.9399]], "relaxed_in": "r²SCAN+rVV10", "starting_structure": "a measured one from the Crystallography Open Database"}, "ground_state": {"method": "r²SCAN+rVV10", "program": "dft", "energy_above_hull_meV_per_atom": 291, "magnetic_order": "none"}, "notes_on_the_results": {"notes": ["Every transition is moved up by 0.77 eV, which makes the least direct gap 3.57 eV, as in HSE06. The band gap in HSE06 is 3.52 eV, and without phonons nothing is absorbed between the two.", "The transition across r²SCAN+rVV10's least direct gap, at Γ, is allowed: its Kane energy 2|p|²/m is 1.59 eV, as a mean over polarisations.", "Some polarisation reaches 1 per μm at 3.57 eV, and each has done so by 3.96 eV. But they don't all reach it at once until 4.60 eV.", "Up to 11 eV, the mean ε₂, smoothed by 0.1 eV, has 5 peaks, of which the lowest in energy and the most prominent are 5.4 at 3.9 eV, 1.1 at 4.7 eV, 4.0 at 5.6 eV and 3.9 at 6.1 eV."]}, "run_times": {"this_property": ["HSE06 single point with band energies (70 atoms, 16 k-points, bands at 4 k-points): 67 s on 32 vCPUs (Intel Xeon).", "r²SCAN+rVV10 single point with independent-particle optics (70 atoms, 30 k-points, 272 bands, k·p interpolation between the k-points): 48 s on 16 vCPUs (AMD EPYC).", "r²SCAN+rVV10 single point with independent-particle optics (70 atoms, 30 k-points, 1 k-point for the optics, 97 empty bands): 37 s on 16 vCPUs (AMD EPYC).", "Together these used 58 vCPU-minutes."]}}